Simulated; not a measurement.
{"formula": "Ba2PdPt2", "space_group": "C2/c", "property": "Bader charges", "method": {"name": "r²SCAN, with Bader's analysis of the density", "program": "our DFT code", "known_error": "In our tests on over 100 crystals, our DFT code's and VASP's mean charges of an element differed by 0.01 e in the median, and by about 0.3 e at most, in perchlorates, where our DFT code's match a calculation with all the electrons."}, "notes": ["A Bader charge is not an oxidation state: in a salt it's usually smaller, and in an alloy it also counts how the atoms share the space.", "Our own script averages the atoms' charges, and gives any maximum of the density on a bond between two like atoms of a non-metal or metalloid to those atoms.", "Electrons between the atoms, as in an electride, count as an atom's unless the density has a maximum there.", "The values leave out spin–orbit coupling."], "values": {"mean_charges_e": {"Ba": 1.23, "Pd": -0.56, "Pt": -0.95}, "mean_basin_volumes_Å3": {"Ba": 25.2, "Pd": 24.4, "Pt": 25.8}}, "structure": {"cell": {"a": 9.673, "b": 5.996, "c": 8.919, "beta": 102.32}, "sites": [["Ba", "8f", 0.1524, 0.1331, 0.1554], ["Pd", "4e", 0, 0.6243, 0.25], ["Pt", "8f", 0.129, 0.368, 0.5063]], "relaxed_in": "r²SCAN", "starting_structure": "a calculated one from the Alexandria database"}, "ground_state": {"method": "r²SCAN", "program": "our DFT code", "energy_above_hull_meV_per_atom": 74, "magnetic_order": "none"}, "run_times": {"this_property": ["Our DFT code, r²SCAN single point with Bader charges (10 atoms, 405 k-points): 23 s on 16 vCPUs (Intel Xeon)."]}}